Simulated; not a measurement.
{"formula": "CaMnP2O7", "space_group": "P2_1/c", "property": "relaxed structure and formation energy", "method": {"name": "r²SCAN+U (U = 1.7 eV on Mn)", "program": "dft", "known_error": "On oxides and halides with a U in our tests, it missed measured formation enthalpies by 0.03 eV per atom and volumes by 1% on average. Its competing phases and elements may have used any of our builds. Put on one zero, their energies agreed within 0.13 meV per atom in nine of ten, but about one magnetic run in fifty ended in another state."}, "notes": ["The hull is built from a list of measured and predicted phases of these elements, in the same method. Most of those were relaxed by a learned potential and then loosely by DFT, which in a few left the potential's cell as it was.", "The energies of the metals with a U, and of O₂, F₂ and Cl₂, each have a shift that is fitted to measured formation enthalpies.", "A label such as P1 counts that element's sites, in the structure's order.", "The formation energy is relative to fcc Ca, Mn's fitted energy, black P (measured enthalpies usually start from red P or else from white P, which lies higher) and O₂'s fitted energy.", "Its gap is called direct or indirect in the zone of the magnetic cell, which is twice as large as the crystal's primitive cell and folds its bands.", "In our tests on oxides of divalent Mn or Ni, the gap in r²SCAN with a U was mostly too narrow, by up to 1.8 eV.", "r²SCAN+U can choose the wrong magnetic order, or give one to a crystal that really has none."], "caution": "Some of these results are doubtful; see the notes after them.", "values": {"formation_energy_eV_per_atom": -2.777, "energy_above_hull_meV_per_atom": 7, "band_gap_eV": 4.44, "gap_is_direct": true, "least_direct_gap_eV": 4.44, "density_g_per_cm3": 3.26, "volume_Å3_per_atom": 12.44, "magnetic_order": "antiferromagnetic", "kind_of_order_is_decided_in_this_method": true, "net_moment_μB_per_formula_unit": 0.0, "dimensions_of_bonding": 3, "is_polar": false, "nearest_neighbours_Å": {"P–O": 1.51, "Mn–O": 2.08, "Ca–O": 2.37}, "neighbours": {"Ca": "8 O at 2.37 to 2.89 Å", "Mn": "5 O at 2.08 to 2.22 Å [distorted MnO₅ square pyramid]", "P1 and P2": "4 O at 1.51 to 1.61 Å", "O1, O2, O6 and O7": "1 P at 1.51 to 1.54 Å, 1 Mn at 2.08 to 2.15 Å (P–O–Mn 113 to 135°) and 1 Ca at 2.43 to 2.64 Å", "O3": "2 P at 1.60 and 1.61 Å (126° apart)", "O4": "1 P at 1.52 Å and 2 Ca at 2.46 and 2.50 Å", "O5": "1 P at 1.52 Å, 1 Mn at 2.22 Å and 2 Ca at 2.37 and 2.89 Å"}, "shortest_distances_of_other_pairs_Å": {"Ca–P": 3.22, "Ca–Mn": 3.56, "Mn–Mn": 3.91}, "lowest_mixture_of_other_formulas": [{"formula": "Ca2P2O7", "space_group": "P4_1", "share_of_atoms": 0.5, "formation_energy_eV_per_atom": -3.098}, {"formula": "Mn2P2O7", "space_group": "C2/m", "share_of_atoms": 0.5, "formation_energy_eV_per_atom": -2.459}], "energy_above_that_mixture_meV_per_atom": 1}, "measured": ["Measured on CaMnP2O7 (P-1): volume 11.81 Å³/atom (diffraction)."], "structure": {"cell": {"a": 5.241, "b": 8.281, "c": 13.718, "beta": 113.2}, "sites": [["Ca", "4e", 0.0559, 0.1895, 0.271], ["Mn", "4e", 0.4138, 0.1383, 0.5983], ["P", "4e", 0.2274, 0.7181, 0.0248], ["P", "4e", 0.4155, 0.5213, 0.6735], ["O", "4e", 0.0377, 0.1752, 0.4602], ["O", "4e", 0.2081, 0.7076, 0.9116], ["O", "4e", 0.3013, 0.5961, 0.556], ["O", "4e", 0.2707, 0.039, 0.7785], ["O", "4e", 0.278, 0.6136, 0.736], ["O", "4e", 0.3152, 0.1518, 0.1598], ["O", "4e", 0.4746, 0.618, 0.0984]], "relaxed_in": "r²SCAN+U (U = 1.7 eV on Mn)", "before_relaxation": {"source": "a guess, made by putting other elements into a known structure and scaling its cell", "space_group": "P2_1/c", "cell": {"a": 5.396, "b": 8.44, "c": 13.865, "beta": 112.79}, "sites": [["Ca", "4e", 0.0634, 0.1701, 0.276], ["Mn", "4e", 0.4266, 0.1457, 0.604], ["P", "4e", 0.2049, 0.7039, 0.0202], ["P", "4e", 0.4091, 0.5335, 0.6619], ["O", "4e", 0.0583, 0.1673, 0.4684], ["O", "4e", 0.1951, 0.6859, 0.9095], ["O", "4e", 0.2751, 0.6118, 0.5472], ["O", "4e", 0.2896, 0.0531, 0.7996], ["O", "4e", 0.2898, 0.618, 0.7318], ["O", "4e", 0.318, 0.1377, 0.1491], ["O", "4e", 0.4379, 0.6087, 0.0979]]}}, "notes_on_the_results": {"notes": ["DFT reaches this structure both by itself and after a learned potential has taken the relaxation's first steps. No distortion of lower symmetry was looked for, except any that an order of spins or orbitals brings, so the crystal may be unstable against one.", "Through its 8 O, Ca shares edges with 2 Ca, 2 Mn and 1 P, and corners with 2 Mn and 6 P. Through its 5 O, Mn shares edges with 2 Ca, and corners with 2 Ca and 5 P. Through its 4 O, P1 shares corners with 3 Ca, 3 Mn and 1 P (P–O–P 126°). Through its 4 O, P2 shares an edge with 1 Ca, and corners with 3 Ca, 2 Mn and 1 P (P–O–P 126°).", "The crystal lies 7 meV per atom above another structure of this formula, a measured one (COD 4030862) in space group P-1. That structure has a formation energy of −2.784 eV per atom and 11.8 Å³ per atom, and is listed with 22 atoms in its primitive cell. On its own mesh of k-points, that structure's gap is 4.6 eV in r²SCAN+U (a full calculation may find another magnetic order, and a gap that differs by about 1 eV).", "Occupations of the d shells' natural orbitals, out of 1 for each spin, with U = 1.7 eV on Mn: Mn, majority 1.00 × 3, 0.99 × 2 and minority 0.09, 0.06, 0.03 × 2, 0.02."]}, "run_times": {"relaxation_and_ground_state": ["The learned potential PET-OMat, first guess at the structure, which DFT may not use (44 atoms): 16 s on 4 vCPUs (AMD EPYC).", "r²SCAN+U single point, 21 runs (spin-polarised): from 13 s (44 atoms, 12 k-points, light settings) to 2.5 min (44 atoms, 72 k-points) on 16 vCPUs, summing to 13 min.", "r²SCAN+U relaxation, 2 runs (44 atoms, spin-polarised, 7 steps): 39 s (24 k-points) and 43 s (12 k-points) on 16 vCPUs (Intel Xeon).", "r²SCAN+U single point with band energies, 2 runs (88 atoms, 36 k-points, spin-polarised): 1.7 min (bands at 21 k-points) and 3.8 min (bands at 56 k-points) on 16 vCPUs (Intel Xeon).", "Together these used 5.2 vCPU-hours."]}}